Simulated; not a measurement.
{"formula": "Li2Ag4P6O18·2H2O", "space_group": "P-1", "property": "surface energy and band edges", "of": {"face": "(1 0 1)", "termination": "H, with half a plane of O at 0.89 Å, Li at 1.29 Å, AgH at 1.43 Å, O at 1.60 Å and O at 2.04 Å beneath it as cut"}, "method": {"name": "r²SCAN on a slab, with HSE06 for the band edges that are marked so", "program": "dft", "known_error": "In our tests on ten faces, ionisation energies were on average 0.4 eV off in HSE06 and 0.8 in r²SCAN, and up to 1.1 and 1.7 too low (MgO), and seven faces' affinities 0.3 and 0.4 eV off on average, and up to 0.9 and 1.2; the surface energy is untested."}, "notes": ["The band edges are the crystal's own, and leave out the face's states in the gap.", "The cut isn't flat, but goes round some atoms.", "The slab is bare and stoichiometric. A learned potential (PET-OMat) chose its cut and starting positions, from which r²SCAN relaxed it, with its middle held. A reconstruction may have been missed.", "The remaining notes are on the crystal's structure and ground state.", "r²SCAN puts Cu's and Ag's filled d levels too high, so such a compound's gap is typically 0.8 to 1.5 eV too narrow, and can close."], "values": {"surface_energy_J_per_m2": 0.34, "ionisation_energy_eV": 5.45, "electron_affinity_eV": 2.52, "ionisation_energy_hse06_eV": 6.42, "electron_affinity_hse06_eV": 2.11, "gap_at_face_eV": 2.78, "filled_surface_states_above_valence_top_eV": 0.15, "tensile_surface_stress_averaged_over_directions_N_per_m": 0.0, "outer_atoms_move_out_from_slab_middle_A": {"H": 0.09}}, "structure": {"cell": {"a": 7.591, "b": 7.606, "c": 8.398, "alpha": 72.83, "beta": 74.16, "gamma": 71.95}, "sites": [["Li", "2i", 0.0925, 0.2916, 0.334], ["Ag", "2i", 0.3459, 0.5638, 0.4027], ["Ag", "2i", 0.419, 0.3012, 0.9851], ["H", "2i", 0.2259, 0.0144, 0.1746], ["H", "2i", 0.3783, 0.9953, 0.2673], ["P", "2i", 0.0999, 0.7131, 0.0938], ["P", "2i", 0.2607, 0.7581, 0.7319], ["P", "2i", 0.2635, 0.1731, 0.6726], ["O", "2i", 0.0969, 0.789, 0.8941], ["O", "2i", 0.1121, 0.1709, 0.8475], ["O", "2i", 0.1192, 0.505, 0.1467], ["O", "2i", 0.17, 0.7319, 0.6066], ["O", "2i", 0.1755, 0.2966, 0.5267], ["O", "2i", 0.237, 0.7899, 0.1356], ["O", "2i", 0.2749, 0.0919, 0.2183], ["O", "2i", 0.3196, 0.955, 0.6623], ["O", "2i", 0.43, 0.6105, 0.7867], ["O", "2i", 0.4351, 0.2085, 0.6994]], "relaxed_in": "r²SCAN", "starting_structure": "a calculated one from the Materials Project", "slab": {"atoms": 108, "thickness_A": 17.6, "surface_cell": {"a": 7.61, "b": 9.66, "gamma": 89.3}}}, "ground_state": {"method": "r²SCAN", "program": "dft", "energy_above_hull_meV_per_atom": 15, "magnetic_order": "none"}, "notes_on_the_results": {"notes": ["The cut breaks 5.4 Ag–O (2.48 to 2.55 Å) and 2.7 Li–O (1.90 Å) bonds per nm², besides 2.7 Ag–O (2.81 Å) contacts and 2.7 H···O (1.76 Å) hydrogen bonds, for the two new faces together."]}, "run_times": {"this_property": ["The learned potential PET-OMat, first guess at the structure, which DFT may not use (36 atoms): 21 s on 4 vCPUs (AMD EPYC).", "The learned potential PET-OMat, screening and relaxations of candidate slabs, 4 runs: from 4.0 min (at most 128 atoms, 1 face) to 14 min (at most 128 atoms, 13 faces) on 16 vCPUs, summing to 32 min.", "r²SCAN relaxation in a fixed cell, 6 runs (cell with vacuum): from 77 s (72 atoms, 6 k-points, 11 steps) to 1.8 min (108 atoms, 6 k-points, 10 steps) on 16 vCPUs (Intel Xeon), summing to 9.3 min.", "r²SCAN single point, 11 runs: from 12 s (36 atoms, 45 k-points) to 58 s (108 atoms, 9 k-points, cell with vacuum) on 16 vCPUs, summing to 5.5 min.", "r²SCAN single point with band energies, 4 runs: from 10 s (36 atoms, 3×3×3 k-mesh, bands at 1 k-point) to 2.3 min (108 atoms, 9 k-points, bands at 20 k-points, cell with vacuum) on 16 vCPUs (Intel Xeon), summing to 5.2 min.", "HSE06 single point with band energies (36 atoms, 3×3×3 k-mesh, bands at 3 k-points): 42 s on 32 vCPUs (Intel Xeon).", "HSE06 single point, 2 runs (72 atoms, 4 k-points, cell with vacuum): 47 s to 1.8 min each on 16 vCPUs (Intel Xeon).", "Together these used 15 vCPU-hours.", "These runs were for 3 cuts of its faces together."]}}